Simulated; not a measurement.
{"formula": "YSc5In2", "space_group": "Pbam", "property": "electric field gradients and quadrupole couplings", "method": {"name": "r²SCAN", "program": "dft", "known_error": "In our tests on 74 crystals, none a known magnet or with a U, 83 quadrupole couplings lay typically 10% from the measured ones, but small ones can be far off, and in four salts with nearly degenerate d orbitals Fe's Mössbauer splittings were mostly 1.6 to 3 times too large."}, "notes": ["The gradients are for atoms at rest. Vzz is the tensor's principal value of largest size. A coupling is the size of eQVzz/h, for the isotope's tabulated quadrupole moment Q (Stone, IAEA, INDC(NDS)-0833, 2021). A site's number counts its element's sites in the structure's order.", "Spin–orbit coupling is left out, which can move the gradients at and beside In. In our tests it moved some heavy elements' by next to nothing, and Bi's in Bi₂Se₃ by over half.", "The gradients are those of the magnetic state, whose order, uneven filling of the orbitals or slight distortion can give a site a gradient or an asymmetry that the structure's symmetry forbids. Where it makes a site's atoms differ, the largest is given. An NQR line leaves out the hyperfine field of that order, which would split it.", "The remaining notes are on the crystal's structure and ground state.", "r²SCAN can give a metal moments that are too large, or that the real one lacks, and can choose the wrong order."], "caution": "Some of these results are doubtful; see the notes after them.", "values": {"sites": {"Y": {"Vzz_1e21_V_per_m2": 1.04, "asymmetry": 0.28}, "Sc1": {"Vzz_1e21_V_per_m2": -1.9, "asymmetry": 0.24, "isotope": "45Sc", "quadrupole_coupling_size_MHz": 10.1, "highest_NQR_line_MHz": 2.16}, "Sc2": {"Vzz_1e21_V_per_m2": -1.62, "asymmetry": 0.09, "isotope": "45Sc", "quadrupole_coupling_size_MHz": 8.62, "highest_NQR_line_MHz": 1.84}, "Sc3": {"Vzz_1e21_V_per_m2": -1.58, "asymmetry": 0.42, "isotope": "45Sc", "quadrupole_coupling_size_MHz": 8.38, "highest_NQR_line_MHz": 1.76}, "In": {"Vzz_1e21_V_per_m2": 1.73, "asymmetry": 0.36, "Vzz_axis": "at 42° to its shortest bond (to Sc)", "isotope": "115In", "quadrupole_coupling_size_MHz": 32.3, "highest_NQR_line_MHz": 5.33}}}, "structure": {"cell": {"a": 6.493, "b": 13.001, "c": 4.581}, "sites": [["Y", "2a", 0, 0, 0], ["Sc", "2c", 0, 0.5, 0], ["Sc", "4g", 0.0026, 0.2543, 0], ["Sc", "4h", 0.2441, 0.6287, 0.5], ["In", "4h", 0.2479, 0.3731, 0.5]], "relaxed_in": "r²SCAN", "starting_structure": "a calculated one from the Alexandria database"}, "ground_state": {"method": "r²SCAN", "program": "dft", "energy_above_hull_meV_per_atom": 33, "magnetic_order": "ferromagnetic"}, "notes_on_the_results": {"notes": ["By Löwdin's projections, In's p orbital along the axis of Vzz holds 0.99 electrons, and the two across it 1.00 each on average. These counts move charge from anions to cations, so they compare only between sites with like neighbours, and to about 0.03 electron. In our tests an imbalance of under 0.2 electron followed the gradient poorly.", "At Y, Sc1, Sc2 and Sc3, a coarser mesh of k-points may change the gradient by up to a quarter, or by 0.04 × 10²¹ V/m² where it is small."]}, "run_times": {"this_property": ["r²SCAN single point with electric field gradients, 2 runs (16 atoms, spin-polarised): 34 s (240 k-points) and 86 s (512 k-points) on 16 vCPUs (AMD EPYC).", "r²SCAN single point (16 atoms, 240 k-points, spin-polarised): 61 s on 16 vCPUs (AMD EPYC).", "Together these used 48 vCPU-minutes."]}}